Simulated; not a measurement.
{"formula": "Pd3Ag4Au4", "space_group": "Immm", "property": "band gap", "method": {"name": "HSE06, without phonons or spin–orbit coupling", "program": "dft", "known_error": "In our tests HSE06 closed several narrow gaps, of up to 0.3 eV, and an optical one of 0.75 eV. A zero can also be false where the real crystal has a lower symmetry."}, "values": {"band_gap_eV": 0.0, "band_gap_with_spin_orbit_eV": null}, "structure": {"cell": {"a": 2.863, "b": 4.044, "c": 31.582}, "sites": [["Pd", "2a", 0, 0, 0], ["Pd", "4i", 0, 0, 0.3642], ["Ag", "4i", 0, 0, 0.0908], ["Ag", "4i", 0, 0, 0.2735], ["Au", "4i", 0, 0, 0.1804], ["Au", "4i", 0, 0, 0.455]], "relaxed_in": "r²SCAN", "starting_structure": "a calculated one from the Alexandria database"}, "ground_state": {"method": "r²SCAN", "program": "dft", "energy_above_hull_meV_per_atom": 12, "band_gap_eV": 0.0, "band_gap_with_spin_orbit_eV": 0.0, "magnetic_order": "none"}, "notes_on_the_results": {"notes": ["HSE06 with spin–orbit coupling wasn't run, since so plain a metal would have no gap with it either."]}, "run_times": {"this_property": ["HSE06 single point with band energies (11 atoms, 144 k-points, bands at 11 k-points): 32 s on 16 vCPUs (AMD EPYC)."]}}